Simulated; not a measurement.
{"formula": "Ba2Pd6AuBi", "space_group": "R-3", "property": "Mössbauer parameters", "of": {"nucleus": "197Au"}, "method": {"name": "r²SCAN", "program": "dft", "known_error": "Those of linear gold(I) were 11 to 38% too small, and those of square-planar gold(III) up to 1.9 mm/s off, most of all where the measured one is near zero."}, "notes": ["Spin–orbit coupling is left out, which can move the gradients at and beside Au and Bi. In our tests it moved some heavy elements' by next to nothing, and Bi's in Bi₂Se₃ by over half.", "The line was fitted to shifts from −1.47 to +2.45 mm/s, so one outside that range may be further off."], "values": {"sites": {"Au": {"isomer_shift_mm_per_s": null, "quadrupole_splitting_mm_per_s": 4.68, "Vzz_1e21_V_per_m2": 44.2, "asymmetry": 0, "Vzz_axis": "along c"}}}, "structure": {"cell": {"a": 7.08, "c": 16.123}, "sites": [["Ba", "6c", 0, 0, 0.1972], ["Pd", "18f", 0.0414, 0.2504, 0.6334], ["Au", "3a", 0, 0, 0], ["Bi", "3b", 0, 0, 0.5]], "relaxed_in": "r²SCAN", "starting_structure": "a calculated one from the Alexandria database"}, "ground_state": {"method": "r²SCAN", "program": "dft", "energy_above_hull_meV_per_atom": 78, "magnetic_order": "none"}, "notes_on_the_results": {"notes": ["The parameters are for atoms at rest. Velocities are for the γ ray of 77.3 keV. The splitting has the sign of eQVzz, for the ground level's tabulated quadrupole moment Q of +547 mb (Stone, IAEA, INDC(NDS)-0833, 2021).", "At Au the isomer shift comes out as +4.41 mm/s.", "By Löwdin's projections in the DFT code, Au's d orbitals hold 9.66 electrons, and dxy + dx²−y² − (dxz + dyz)/2 − dz² is −0.02, with z along the axis of Vzz. These counts move charge from anions to cations, so they compare only between sites with like neighbours, and to about 0.03 electron. A positive imbalance makes Vzz more positive, but uneven p orbitals, which aren't counted, often outweigh it.", "The isomer shift is against a source in Pt, from the density at the nucleus by a straight line that is fitted to the measured shifts of 12 sites. It misses those by nearly a fifth of their range, so the shift isn't given as a value."]}, "run_times": {"this_property": ["r²SCAN single point with electric field gradients (10 atoms, 12×12×12 k-mesh): 68 s on 16 vCPUs (Intel Xeon).", "r²SCAN single point with electric field gradients on a coarser k-mesh as a check (10 atoms, 10×10×10 k-mesh): 2.2 min on 4 vCPUs (Intel Xeon).", "r²SCAN single point (10 atoms, 432 k-points): 28 s on 16 vCPUs (Intel Xeon).", "Together these used 35 vCPU-minutes."]}}